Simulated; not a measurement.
{"formula": "Mg2SiO4", "space_group": "P-3m1", "property": "point defect", "of": {"defect": "interstitial Si"}, "method": {"name": "DD-RSH-CAM supercell at one k-point, with the atoms held where r²SCAN left them after a search in PBEsol, and corrected for its size", "program": "VASP 6.6.1, with our DFT code for the band gap and the permittivities, and pydefect 0.10.1 for the correction", "known_error": "This sort of defect wasn't checked systematically, but donors' levels deeper than 0.1 eV were 0.4 eV from measured ones on average, and anion vacancies' 0.2 eV."}, "notes": ["Charges from +4 to 0 were calculated, in a supercell of 84 atoms whose images lie 9.6 Å apart. There, at one mean-value k-point, away from Γ, VASP relaxed 19 defect structures with PBEsol, and then, with r²SCAN, the best at each charge that the defect held. A relaxation stops, often at its first step in the second functional, once it is predicted to gain under 4 meV more in the first or 8 meV in the second, and that gain is counted. One that runs out of steps may have up to 50 meV left. The size correction (after Kumagai and Oba) uses a static permittivity of 6.7 to 7.9 by axis.", "Only its likeliest places were calculated, so a lower one may have been missed. Only the nearest neighbours are listed, so longer bonds may be left out.", "In our tests on nine oxides of Zn, Cd or main-group metals, DD-RSH-CAM's gap was always wider than the measured one, by 0.7 eV on average. So this gap may be too wide, and levels may lie nearer one edge or both than is given.", "The remaining notes are on the crystal's structure and ground state.", "A real form can lie above another if it is made at high pressure or temperature. DFT can also misrank two forms, as r²SCAN puts rutile above anatase, and hcp Co above bcc.", "The gap in r²SCAN is typically 20 to 30% too narrow, by our tests."], "caution": "Some of these results are doubtful; see the notes after them.", "values": {"host_band_gap_eV": 9.11, "stable_charges": [4, 2, 0], "further_charges_may_be_stable": true, "transition_levels": [{"charges": "+4/+2", "above_valence_band_eV": 4.8, "below_conduction_band_eV": 4.31}, {"charges": "+2/0", "above_valence_band_eV": 6.58, "below_conduction_band_eV": 2.53}]}, "structure": {"cell": {"a": 5.939, "c": 4.777}, "sites": [["Mg", "1a", 0, 0, 0], ["Mg", "3f", 0.5, 0, 0.5], ["Si", "2d", "1/3", "2/3", 0.073], ["O", "2d", "1/3", "2/3", 0.735], ["O", "6i", 0.1884, 0.8116, 0.2232]], "relaxed_in": "r²SCAN", "starting_structure": "a calculated one from the Materials Project"}, "ground_state": {"method": "r²SCAN", "program": "our DFT code", "energy_above_hull_meV_per_atom": 66, "magnetic_order": "none"}, "notes_on_the_results": {"notes": ["VASP then ran DD-RSH-CAM on five of the defect's structures and on the perfect cell, with the atoms held. Those are the states that were stable in r²SCAN or might become so, and the hybrid hasn't tested any other charge. The valence-band top is the perfect cell's highest level, moved by r²SCAN's step from its k-point to the true top, and the gap of 9.1 eV is DD-RSH-CAM's by our DFT code. DD-RSH-CAM's share of exact exchange falls from 100% at short range to 37% at long range, which is the inverse of the crystal's electronic permittivity, and is half way between at 0.3 Å.", "As the Fermi level rises through the gap, the defect's charge goes from +4 to +2, then 0. (+4/+2) lies 4.80 eV above the valence-band top and 4.31 eV below the conduction-band bottom. It takes more than one electron at once (negative U), and there the charge +3 lies 1.16 eV higher. (+2/0) lies 6.58 eV above the valence-band top and 2.53 eV below the conduction-band bottom. It takes more than one electron at once, but there the charge +1 lies 0.04 eV higher, so near that a negative U isn't shown. No negative state was found to be stable in the gap.", "Counting from the valence-band top, the study from r²SCAN's energies, in HSE06's gap of 6.7 eV, has (+4/+2) at 3.12 eV; (+2/+1) at 4.65 eV; (+1/0) at 5.18 eV. That puts (+4/+2) 3.55 eV, (+2/+1) 2.02 eV and (+1/0) 1.48 eV below HSE06's conduction-band bottom.", "At a charge of +2, it has 3 O at 1.59 to 1.70 Å, and one Mg atom has moved 1.2 Å away from it. At a charge of 0, it has 3 O at 2.13 Å and 1 Mg at 2.37 Å, and one Mg atom has moved 1.0 Å away from it. At a charge of +4, it has 4 O at 1.64 to 1.67 Å, and 2 Mg atoms have moved 1.8 Å away from it.", "At a charge of +2, DD-RSH-CAM leaves a force of 0.9 eV/Å, net of any in the perfect cell, on an atom, so that state might gain up to some tenths of an eV by relaxing.", "At a charge of +4 at least one starting structure didn't settle, or rearranged the whole cell, and is left out. No run was made at a negative charge, since the search stops where PBEsol shows no level of the defect's own for more electrons, so such a state isn't ruled out.", "The remaining notes are on the crystal's structure and ground state.", "The crystal lies 66 meV per atom above another structure of this formula, a measured one (COD 9014297) in space group Pnma."]}, "run_times": {"this_property": ["Our DFT code, r²SCAN DFPT permittivity and Born charges with their ground state (14 atoms, 80 k-points, further k-points of its own for the field's response): 7 s on 16 vCPUs (AMD EPYC).", "Our DFT code, RPA@r²SCAN dielectric matrix at one q-point with its ground state (14 atoms, 9 k-points, 1,310 empty bands, 150 eV screening cutoff): 17 s on 16 vCPUs (AMD EPYC).", "Our DFT code, DD-RSH-CAM single point (14 atoms, 48 k-points): 19 s on 16 vCPUs (AMD EPYC).", "Our DFT code, r²SCAN single point (14 atoms, 80 k-points): 6 s on 4 vCPUs (AMD EPYC).", "Our DFT code, HSE06 single point (14 atoms, 48 k-points): 13 s on 16 vCPUs (AMD EPYC).", "Our DFT code, r²SCAN single point with band energies (14 atoms, 150 k-points, bands at 4 k-points): 9 s on 4 vCPUs (AMD EPYC).", "Our DFT code, r²SCAN DFPT Γ-point phonons, permittivity and Born charges with their ground state (14 atoms, 80 k-points, further k-points of its own for the field's response): 19 s on 16 vCPUs (AMD EPYC).", "pydefect, finite-size charge corrections, 22 runs: 2 to 3 s each on 4 vCPUs, summing to 61 s.", "Its runs, timed or not, include those on the perfect crystal, and the semilocal search for the defect's structures."]}}